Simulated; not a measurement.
{"formula": "GaAl4Sb5", "space_group": "Imm2", "property": "point defect", "of": {"defect": "Al vacancy", "site": ["Al", "4d", 0, 0.4004, 0.0001]}, "method": {"name": "HSE06 supercell at one k-point, with the atoms held where r²SCAN+rVV10 left them after a search in PBEsol, and corrected for its size", "program": "VASP 6.6.1, with our DFT code for the band gap and the permittivities, and pydefect 0.10.1 for the correction", "known_error": "This sort of defect wasn't checked systematically, but donors' levels deeper than 0.1 eV were 0.3 eV from measured ones on average, and anion vacancies' 0.5 eV."}, "notes": ["Charges from +1 to −3 were calculated, in a supercell of 50 atoms whose images lie 10.7 Å apart. There, at one mean-value k-point, away from Γ, VASP relaxed 33 defect structures with PBEsol, and then, with r²SCAN+rVV10, the best at each charge that the defect held. A relaxation stops, often at its first step in the second functional, once it is predicted to gain under 4 meV more in the first or 8 meV in the second, and that gain is counted. One that runs out of steps may have up to 50 meV left. The size correction (after Kumagai and Oba) uses a static permittivity of 12.2 to 12.3 by axis. Of two sites it is on the one that is lowest at a charge of −3, by 0.04 eV in PBEsol. Its other charges were started only there, and on another site its levels may differ.", "At a charge of −1 or above, the vacancy's holes can bond the anions around it in many ways. So further starting structures brought those anions together, or moved one towards the empty site. The most promising new structures, if any, were also relaxed in r²SCAN+rVV10, and count where it finds them clearly lower. A still lower one isn't ruled out.", "The remaining notes are on the crystal's structure and ground state.", "The gap in r²SCAN+rVV10 is typically 20 to 30% too narrow, by our tests.", "With spin–orbit coupling a gap in r²SCAN+rVV10 is usually too narrow, so it needn't be nearer the real one than the gap without."], "caution": "Some of these results are doubtful; see the notes after them.", "structure": {"cell": {"a": 4.35, "b": 21.729, "c": 6.142}, "sites": [["Ga", "2a", 0, 0, 0], ["Al", "4d", 0, 0.1996, 0.0005], ["Al", "4d", 0, 0.4004, 0.0001], ["Sb", "2b", 0, 0.5, 0.7476], ["Sb", "4d", 0, 0.0994, 0.7503], ["Sb", "4d", 0, 0.2999, 0.7506]], "relaxed_in": "r²SCAN+rVV10", "starting_structure": "a calculated one from the Materials Project"}, "values": {"host_band_gap_eV": 1.6, "stable_charges": [1, -1, -2, -3], "further_charges_may_be_stable": true, "transition_levels": [{"charges": "+1/-1", "above_valence_band_eV": 0.41, "below_conduction_band_eV": 1.19}, {"charges": "-1/-2", "above_valence_band_eV": null, "below_conduction_band_eV": null}, {"charges": "-2/-3", "above_valence_band_eV": null, "below_conduction_band_eV": null}]}, "ground_state": {"method": "r²SCAN+rVV10", "program": "our DFT code", "energy_above_hull_meV_per_atom": 1, "magnetic_order": "none"}, "notes_on_the_results": {"notes": ["VASP then ran HSE06 on five of the defect's structures and on the perfect cell, with the atoms held. Those are the states that were stable in r²SCAN or might become so, and the hybrid hasn't tested any other charge. The valence-band top is the perfect cell's highest level, moved by r²SCAN's step from its k-point to the true top, and the gap of 1.6 eV is HSE06's by our DFT code. These values leave out spin–orbit coupling, which narrows the ground state's gap by 0.22 eV.", "A carrier is widely spread in the hybrid. In so small a cell its exchange with itself and the size correction then make its level too deep, so that isn't settled. In our tests such acceptors came out 0.15 to 0.35 eV deeper than measured.", "A hybrid can put a charge's structures and spins in another order than r²SCAN+rVV10 does, and tends to favour bonds between anions. So any other one that r²SCAN+rVV10 had relaxed was to be repeated too, if by r²SCAN+rVV10's differences of energy it would come within 0.2 eV of being stable in HSE06, or within 0.8 eV where it has more such bonds than r²SCAN+rVV10's choice. That added three runs, at a charge of 0 and −1, but none of them changes the stable states.", "As the Fermi level rises through the gap, the defect's charge goes from +1 to −1, then −2, then −3. (+1/−1) lies 0.41 eV above the valence-band top and 1.19 eV below the conduction-band bottom. It takes more than one electron at once, but there the charge 0 lies 0.07 eV higher, so near that a negative U isn't shown. (−1/−2) isn't settled, and came out 0.77 eV above the valence-band top and 0.83 eV below the conduction-band bottom. (−2/−3) isn't settled, and came out 0.98 eV above the valence-band top and 0.62 eV below the conduction-band bottom.", "Counting from the valence-band top, the study from r²SCAN+rVV10's energies, in the same gap, has (+1/−1) at 0.34 eV; (−1/−2) at 0.75 eV; (−2/−3) at 0.84 eV.", "At a charge of −3, its 4 nearest Sb (at first 2.66 Å away) move about 0.3 Å inwards. At a charge of −2, with one unpaired electron and 44% of the atoms' spin on two Sb, its 4 nearest Sb (at first 2.66 Å away) move about 0.3 Å inwards. At a charge of −1, with two unpaired electrons and 55% of the atoms' spin on three Sb, its 4 nearest Sb (at first 2.66 Å away) move about 0.25 Å inwards. At a charge of +1, one Sb atom nearby moves 2.3 Å, into the empty site, and then has 3 Sb at 2.88 Å.", "At a charge of −1 and −2 a carrier has a wide orbital, which in so small a cell gains up to 0.09 eV too much by exchange with itself, so it may be bound that much less.", "No charge more positive than +1 was calculated, though one was stable low in the gap for most such vacancies that we took further, so a level may be missing. Each charge's spin was chosen at a k-point that splits degenerate levels, and in PBEsol unless another came close there, so a higher one may be the true one. At a charge of +1 it has in effect become Sb on Al's site beside a vacancy of Sb. No barrier to that change was calculated, so a plain vacancy may persist, with other levels. Only the nearest neighbours are listed, so longer bonds may be left out."]}, "run_times": {"this_property": ["Our DFT code, r²SCAN single point, 2 runs (10 atoms): 7 s (36 k-points) and 18 s (200 k-points) on 4 vCPUs (Intel Xeon).", "Our DFT code, r²SCAN single point with band energies, 4 runs (10 atoms): from 9 s (36 k-points, bands at 10 k-points) to 20 s (36 k-points, bands at 62 k-points) on 4 vCPUs, summing to 60 s.", "Our DFT code, HSE06 single point with band energies (10 atoms, 64 k-points, bands at 3 k-points): 2.0 min on 16 vCPUs (AMD EPYC).", "Our DFT code, r²SCAN DFPT Γ-point phonons, permittivity and Born charges with their ground state (10 atoms, 64 k-points, 432-point k-mesh for the density and further k-points of its own for the field's response): 2.0 min on 16 vCPUs (AMD EPYC).", "pydefect, finite-size charge corrections, 40 runs: 2 to 4 s each on 4 vCPUs, summing to 98 s.", "Its runs, timed or not, include those on the perfect crystal, and the semilocal search for the defect's structures."]}}